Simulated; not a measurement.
{"formula": "Ag2Zr(SeO3)2F2", "space_group": "Cmce", "property": "point defect", "of": {"defect": "Sr on Ag's site", "site": ["Ag", "8d", 0.2204, 0, 0]}, "method": {"name": "r²SCAN supercell at one k-point, searched from several starting structures in PBEsol, corrected for its size, and set against HSE06's band edges", "program": "VASP 6.6.1, with our DFT code for the band edges and the permittivity, and pydefect 0.10.1 for the correction"}, "notes": ["Charges from +1 to −1 were calculated, in a supercell of 104 atoms whose images lie 9.7 Å apart. There, at one mean-value k-point, away from Γ, VASP relaxed twelve defect structures with PBEsol, and then, with r²SCAN, the best at each charge that the defect held. A relaxation stops, often at its first step in the second functional, once it is predicted to gain under 4 meV more in the first or 8 meV in the second, and that gain is counted. One that runs out of steps may have up to 50 meV left. The size correction (after Kumagai and Oba) uses a static permittivity of 8.8 to 10.7 by axis. Of two sites it is on the one that is lowest at a charge of +1, by 0.45 eV in PBEsol. Its other charges were started only there, and on another site its levels may differ.", "Only the nearest neighbours are listed, so longer bonds may be left out.", "The remaining notes are on the crystal's structure and ground state.", "r²SCAN puts Cu's and Ag's filled d levels too high, so such a compound's gap is typically 0.8 to 1.5 eV too narrow, and can close."], "caution": "Some of these results are doubtful; see the notes after them.", "structure": {"cell": {"a": 7.404, "b": 31.432, "c": 6.29}, "sites": [["Ag", "8d", 0.2204, 0, 0], ["Ag", "8e", 0.25, 0.2328, 0.25], ["Zr", "8e", 0.25, 0.1193, 0.25], ["Se", "8f", 0, 0.0756, 0.6623], ["Se", "8f", 0, 0.182, 0.8721], ["O", "8f", 0, 0.0243, 0.7364], ["O", "8f", 0, 0.2353, 0.9161], ["O", "16g", 0.183, 0.0741, 0.491], ["O", "16g", 0.1823, 0.1685, 0.0259], ["F", "8f", 0, 0.0933, 0.1215], ["F", "8f", 0, 0.1453, 0.3869]], "relaxed_in": "r²SCAN", "starting_structure": "a measured one from the Crystallography Open Database"}, "values": {"stable_charges": null, "transition_levels": null, "formation_energy_with_fermi_level_at_valence_band_top_eV": null, "formation_energy_with_fermi_level_in_mid_gap_eV": null}, "ground_state": {"method": "r²SCAN", "program": "our DFT code", "energy_above_hull_meV_per_atom": 0, "magnetic_order": "none"}, "notes_on_the_results": {"notes": ["The band edges are HSE06's, by our DFT code, 3.8 eV apart. Aligned by the mean electrostatic potential, HSE06's valence-band top lies 0.83 eV below r²SCAN's, and its conduction-band bottom 0.44 eV above r²SCAN's, whose gap is 2.48 eV with the supercell's settings. Unless it is said below, a deep level stays put while those edges move, so its depth changes by that edge's shift.", "The defect's levels aren't settled, since at a charge of −1 the whole cell rearranged. Started from the same rearrangement, the perfect supercell gains nothing that matters in PBEsol, so the rearrangement is the defect's own, and reaches too far for this cell.", "The study goes on without counting those runs of the defect, so none of the numbers below is settled. As the Fermi level rises through the gap, the defect's charge goes from +1 to 0. (+1/0) lies 3.34 eV above the valence-band top and 0.41 eV below the conduction-band bottom: its electron traps itself on and around one Se (one with 3 O neighbours). That comes from the closed shell's own orbital, counted from the band edge, which avoids the self-interaction that spreads such a carrier. This level moves with that edge, so HSE06's shift is no part of its depth.", "At a charge of +1, it has 6 O at 2.46 to 2.61 Å, where Ag had 6 O at 2.44 to 2.66 Å. At a charge of 0 the defect has the trapped electron. 42% of its orbital is on one Se, with 38% in all on two O nearby. The Se's 3 bonds to O, of 1.70 to 1.74 Å, lengthen by between 0.01 and 0.48 Å. The Se moves 0.22 Å relative to those neighbours.", "Formation energy, not settled: 1.68 eV with the Fermi level in mid-gap (−0.19 eV at the valence-band top and 3.15 eV at the conduction-band bottom), with chemical potentials, counted from the elements at 0 K, of −7.72 eV for Sr and −0.14 eV for Ag, in equilibrium with solid ZrF₄ from the Materials Project, solid Zr(SeO₃)₂ (structure by analogy), solid Ag₂Se from the Materials Project, solid SrZrF₆ from the Materials Project and solid SrZr₆O₂F₂₂ (structure by analogy). By these energies the crystal can't form from F₂ and O₂ at 1000 K and 1 bar (−1.09 eV for F and −1.10 eV for O), so the growth that needs the least of those gases is taken, whether or not it is the best. Where the energy is below zero, the defect would form until it had moved the Fermi level.", "At a charge of 0 the defect can capture a hole from the valence-band top, which frees 3.34 eV. Its luminescence isn't settled, since its levels aren't, so these numbers are only for information. The atoms then move, by 8.2 amu^½ Å in mass-weighted distance, and give 1.95 eV to phonons, so the emission peaks at 1.40 eV. Of that relaxation, 0.22 eV is the correction for the cell's size, mostly for the ions' polarisation beyond it. The motion and its forces are only those within the cell. By the forces that set off that motion, the phonons' mean energy is 44 meV, and so the Huang–Rhys factor is 44. That makes the band 0.69 eV wide at half its height in the cold, and 0.83 eV at 300 K. The two states' parabolas cross 0.25 eV up, which is the classical barrier to capture without light. Any error in HSE06's gap passes into these energies.", "At a charge of −1 at least one starting structure didn't settle, or rearranged the whole cell, and is left out. At a charge of −1 the extra electrons spread widely from each of the search's usual starting structures that settled in PBEsol, whose conduction band lies too low. So four distorted starting structures were relaxed again at a k-point where that band lies 0.35 eV higher. The lowest structure that kept those electrons localised is the best at that charge back at the usual k-point, but its distortion reaches too far for this cell. A DX centre isn't ruled out.", "These further numbers aren't settled. A state at a charge of −1 isn't counted, since the whole cell rearranged. If it is counted, then by r²SCAN's own states, at +1 and −1, without the trapped one, (+1/−1) lies 0.71 eV below the conduction-band bottom."], "on_the_method": {"known_error": "Twenty donors' levels were 0.15 eV from measured ones on average, but the seven deeper than 0.1 eV were 0.4 off and the worst 1.4; formation energies were 0.5 eV off for Schottky and Frenkel pairs, nearly all in halides, and a like calculation of neutral oxygen vacancies was 0.8 eV off."}}, "run_times": {"this_property": ["Our DFT code, r²SCAN single point (52 atoms, 12 k-points): 22 s on 4 vCPUs (AMD EPYC).", "Our DFT code, HSE06 single point (52 atoms, 12 k-points): 2.9 min on 32 vCPUs (AMD EPYC).", "Our DFT code, r²SCAN single point with band energies (52 atoms, 32 k-points, bands at 4 k-points): 14 s on 16 vCPUs (AMD EPYC).", "Our DFT code, r²SCAN DFPT Γ-point phonons, permittivity and Born charges with their ground state (52 atoms, 32 k-points, further k-points of its own for the field's response): 7.3 min on 16 vCPUs (AMD EPYC).", "pydefect, finite-size charge corrections, 20 runs: 1 to 6 s each on 4 vCPUs (AMD EPYC), summing to 56 s.", "Its runs, timed or not, include those on the perfect crystal, and any on an element, but not those behind its hull of competing phases."]}}